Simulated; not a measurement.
{"formula": "BaCO3", "space_group": "P2_1/m", "property": "Bader charges", "method": {"name": "r²SCAN, with Bader's analysis of the density", "program": "our DFT code", "known_error": "In our tests on over 100 crystals, our DFT code's and VASP's mean charges of an element differed by 0.01 e in the median, and by about 0.3 e at most, in perchlorates, where our DFT code's match a calculation with all the electrons."}, "notes": ["A Bader charge is not an oxidation state: in a salt it's usually smaller, and in an alloy it also counts how the atoms share the space.", "Our own script averages the atoms' charges, and gives any maximum of the density on a bond between two like atoms of a non-metal or metalloid to those atoms.", "The remaining notes are on the crystal's structure and ground state.", "The gap in r²SCAN is typically 20 to 30% too narrow, by our tests."], "values": {"mean_charges_e": {"Ba": 1.69, "C": 2.33, "O": -1.34}, "mean_basin_volumes_Å3": {"Ba": 24.4, "C": 3.5, "O": 16.7}}, "structure": {"cell": {"a": 4.553, "b": 5.298, "c": 6.88, "beta": 109.04}, "sites": [["Ba", "2e", 0.1045, 0.25, 0.2705], ["C", "2e", 0.499, 0.25, 0.7425], ["O", "2e", 0.784, 0.25, 0.8627], ["O", "4f", 0.36, 0.0395, 0.6779]], "relaxed_in": "r²SCAN", "starting_structure": "a calculated one from the Materials Project"}, "ground_state": {"method": "r²SCAN", "program": "our DFT code", "energy_above_hull_meV_per_atom": 15, "magnetic_order": "none"}, "notes_on_the_results": {"notes": ["The remaining notes are on the crystal's structure and ground state.", "The crystal's relaxation began in space group P2_1 with 10 atoms in the primitive cell, and ended within 0.03 Å of the higher symmetry of space group P2_1/m.", "The crystal lies 15 meV per atom above another structure of this formula, a measured one (COD 9013804) in space group Pnma."]}, "run_times": {"this_property": ["Our DFT code, r²SCAN single point with Bader charges (10 atoms, 240 k-points): 12 s on 4 vCPUs (AMD EPYC)."]}}